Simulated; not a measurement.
{"formula": "AgCuGa2Te2Se2", "space_group": "C2", "property": "point defect", "of": {"defect": "Sr on Ag's site"}, "method": {"name": "HSE06 supercell at one k-point, with the atoms held where r²SCAN+rVV10 left them after a search in PBEsol, and corrected for its size", "program": "VASP 6.6.1, with our DFT code for the band gap and the permittivities, and pydefect 0.10.1 for the correction", "known_error": "Twenty donors' levels were 0.13 eV from measured ones on average, but the eight deeper than 0.1 eV were 0.3 off and the worst 1.2."}, "notes": ["Charges from +1 to −1 were calculated, in a supercell of 48 atoms whose images lie 11.1 Å apart. There, at one mean-value k-point, away from Γ, VASP relaxed eleven defect structures with PBEsol, and then, with r²SCAN+rVV10, the best at each charge that the defect held. A relaxation stops, often at its first step in the second functional, once it is predicted to gain under 4 meV more in the first or 8 meV in the second, and that gain is counted. One that runs out of steps may have up to 50 meV left. The size correction (after Kumagai and Oba) uses a static permittivity of 12.0 to 12.6 by axis.", "Only the nearest neighbours are listed, so longer bonds may be left out.", "A shallow level's depth isn't the hybrid's own, since the model takes its mass and permittivity from the study in r²SCAN.", "The remaining notes are on the crystal's structure and ground state.", "r²SCAN+rVV10 puts Cu's and Ag's filled d levels too high, so such a compound's gap is typically 0.6 to 1.1 eV too narrow, and can close.", "With spin–orbit coupling a gap in r²SCAN+rVV10 is usually too narrow, so it needn't be nearer the real one than the gap without."], "caution": "Some of these results are doubtful; see the notes after them.", "values": {"host_band_gap_eV": 1.19, "stable_charges": [1, 0], "transition_levels": [{"charges": "+1/0", "above_valence_band_eV": 1.19, "below_conduction_band_eV": 0.0, "kind": "shallow donor"}]}, "structure": {"cell": {"a": 8.38, "b": 11.56, "c": 5.911, "beta": 134.21}, "sites": [["Ag", "2a", 0, 0, 0], ["Cu", "2b", 0, 0.7792, 0.5], ["Ga", "2a", 0, 0.5096, 0], ["Ga", "2b", 0, 0.2717, 0.5], ["Te", "4c", 0.2378, 0.6477, 0.9853], ["Se", "4c", 0.2315, 0.3855, 0.466]], "relaxed_in": "r²SCAN+rVV10", "starting_structure": "a calculated one from the Materials Project"}, "ground_state": {"method": "r²SCAN+rVV10", "program": "our DFT code", "energy_above_hull_meV_per_atom": 34, "magnetic_order": "none"}, "notes_on_the_results": {"notes": ["VASP then ran HSE06 on three of the defect's structures and on the perfect cell, with the atoms held. Those are the states that were stable in r²SCAN or might become so, and the hybrid hasn't tested any other charge. The valence-band top is the perfect cell's highest level, moved by r²SCAN's step from its k-point to the true top, and the gap of 1.2 eV is HSE06's by our DFT code. These values leave out spin–orbit coupling, which narrows the ground state's gap by 0.12 eV.", "As the Fermi level rises through the gap, the defect's charge goes from +1 to 0. (+1/0) is shallow: no deeper state of its electron was found, and a hydrogen-like model with a calculated band mass of 0.11 free-electron masses binds it by under 0.01 eV. No negative state was found to be stable in the gap (though the crossing (+1/−1) lies only 0.21 eV inside the conduction band).", "Counting from the valence-band top, the study from r²SCAN+rVV10's energies, in the same gap, has (+1/0) shallow, under 0.01 eV from the conduction-band bottom by a hydrogen-like model.", "At a charge of +1, it has 2 Se at 2.84 Å and 2 Te at 3.20 Å, where Ag had 2 Se at 2.62 Å and 2 Te at 2.74 Å, and lies 0.8 Å off the site.", "At a charge of −1 at least one starting structure didn't settle, or rearranged the whole cell, and is left out."]}, "run_times": {"this_property": ["Our DFT code, r²SCAN single point, 2 runs (8 atoms): 11 s (48 k-points) and 45 s (200 k-points) on 4 vCPUs (Intel Xeon).", "Our DFT code, r²SCAN single point with band energies, 3 runs (8 atoms): from 13 s (112 k-points, bands at 4 k-points) to 39 s (120 k-points, bands at 180 k-points) on 4 vCPUs, summing to 75 s.", "Our DFT code, HSE06 single point with band energies (8 atoms, 75 k-points, bands at 2 k-points): 1.9 min on 16 vCPUs (Intel Xeon 6975P-C).", "Our DFT code, r²SCAN DFPT Γ-point phonons, permittivity and Born charges with their ground state (8 atoms, 200 k-points, further k-points of its own for the field's response): 2.9 min on 16 vCPUs (AMD EPYC).", "pydefect, finite-size charge corrections, 12 runs: 1 to 3 s each on 4 vCPUs (AMD EPYC), summing to 20 s.", "Its runs, timed or not, include those on the perfect crystal, and the semilocal search for the defect's structures."]}}